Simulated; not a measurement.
{"formula": "K2NiO2", "space_group": "I4/mmm", "property": "refractive index and optical absorption", "method": {"name": "r²SCAN+U by independent particles, moved to HSE06's gap, without excitons, local fields, phonons or spin–orbit coupling", "program": "dft", "known_error": "We have no test on magnets, and in our tests on 54 other crystals with direct gaps over 1.2 eV, it missed the refractive index measured below the gap by 3% on average."}, "notes": ["In a magnet one shift for all transitions is crude, and those within an ion's own shell, which colour many such crystals, are missing.", "The onsets share the error of HSE06's gap. In our tests on 44 magnetic insulators of 3d metals, HSE06 missed the measured gap, mostly an edge of absorption, by 0.7 eV on average, and was usually too wide.", "The remaining notes are on the crystal's structure and ground state.", "In our tests on oxides, the gap in r²SCAN with a U missed measured ones by 0.5 eV on average, and was about as often too wide as too narrow.", "r²SCAN+U can choose the wrong magnetic order, or give one to a crystal that really has none."], "caution": "The crystal's structure or ground state is in some doubt; see the notes after the results.", "values": {"refractive_index_at_long_wavelengths": 1.73, "electronic_permittivity": 2.98, "refractive_index_at_589_nm": 1.77, "refractive_index_at_589_nm_by_polarisation": {"across c": 1.65, "along c": 2.0}, "birefringence_at_long_wavelengths": 0.298, "birefringence_at_589_nm": 0.354, "abbe_number": 20, "onset_of_direct_absorption_at_1_per_μm_eV": 4.15, "onset_above_band_gap_eV": 0.18, "onset_of_direct_absorption_at_10_per_μm_eV": 4.69, "direct_absorption_at_589_nm_per_μm": 0, "efficiency_of_an_ideal_solar_cell_0.5_μm_thick_by_direct_absorption_percent": 0.0}, "structure": {"cell": {"a": 3.913, "c": 12.846}, "sites": [["K", "4e", 0, 0, 0.3431], ["Ni", "2a", 0, 0, 0], ["O", "4e", 0, 0, 0.1321]], "relaxed_in": "r²SCAN+U (U = 2.4 eV on Ni)", "starting_structure": "a measured one from the Crystallography Open Database"}, "ground_state": {"method": "r²SCAN+U", "program": "dft", "energy_above_hull_meV_per_atom": 0, "magnetic_order": "antiferromagnetic"}, "notes_on_the_results": {"notes": ["Every transition is moved up by 1.34 eV, which makes the least direct gap 4.10 eV, as in HSE06. The band gap in HSE06 is 3.98 eV, and without phonons nothing is absorbed between the two.", "The transition across r²SCAN+U's least direct gap is forbidden or nearly so: its Kane energy 2|p|²/m is under 0.01 eV. The first transition at that point whose mean Kane energy is 1 eV or more lies 1.85 eV higher.", "The polarisations' onsets lie close together: their spread, from where one reaches 1 per μm to where all do, is 0.02 eV.", "Up to 11 eV, the mean ε₂, smoothed, has peaks of 7.5 at 4.9 eV, 5.8 at 6.5 eV, 2.5 at 9.3 eV and 1.4 at 10.3 eV.", "The remaining notes are on the crystal's structure and ground state.", "The lowest calculated mixture of competing phases rests on the fitted energy of Ni, with which that metal's compounds are usually off by 0.1 eV for each of its atoms, and seldom by over 0.3. Alloys and other metal-rich compounds of Ni are left out in r²SCAN+U, and one of them might lower the mixture."]}, "run_times": {"this_property": ["HSE06 single point with band energies (10 atoms, 36 k-points, bands at 5 k-points, spin-polarised): 22 s on 16 vCPUs (AMD EPYC).", "r²SCAN+U single point with independent-particle optics, 2 runs (10 atoms, 200 k-points, spin-polarised): 65 s (1 k-point for the optics, 29 empty bands) and 14 min (49 empty bands) on 4 vCPUs (AMD EPYC).", "Together these used 65 vCPU-minutes."]}}